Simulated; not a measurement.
{"formula": "Na3Sm2DySe6", "space_group": "C2/m", "property": "relaxed structure and formation energy", "method": {"name": "r²SCAN+rVV10", "program": "our DFT code"}, "notes": ["A learned potential took the relaxation's first steps, and DFT finished it. No distortion of lower symmetry was looked for, except any that an order of spins or orbitals brings, so the crystal may be unstable against one.", "The hull is built from a list of measured and predicted phases of these elements, in the same method. Most of those were relaxed by a learned potential and then loosely by DFT, which in a few left the potential's cell as it was.", "A label such as Na1 counts that element's sites, in the structure's order.", "The formation energy is relative to bcc Na, rhombohedral Sm, hcp Dy (taken without spin, though weak 5d moments would lower that metal by about 20 meV per atom in r²SCAN with 4f frozen) and trigonal Se.", "Our list of phases has no other structure of this formula, so none was compared.", "Sm and Dy are calculated as trivalent, with their 4f electrons held in the core, so those moments and levels are left out. Their PAW files are pslibrary's, regenerated with an added f projector that was set by agreement with VASP.", "Holding 4f in the core leaves false steps in formation energy from one lanthanide to the next. The energy above the hull mostly cancels these steps. A frozen 4f shell overstates the lanthanides' contraction. In our r²SCAN tests against measured cells, insulators' volumes were typically 2% too large with Pr or Nd and 1 to 2% too small with Dy to Tm, against 0.5% too large with Y, La or Lu. Sm's empty 4f level may really lie below the conduction band, and narrow the gap.", "The gap in r²SCAN+rVV10 is usually too narrow, unless a real 4f level lies inside it."], "values": {"formation_energy_eV_per_atom": -1.982, "energy_above_hull_meV_per_atom": 1, "band_gap_eV": 2.11, "gap_is_direct": false, "least_direct_gap_eV": 2.55, "density_g_per_cm3": 5.41, "volume_Å3_per_atom": 25.75, "magnetic_order_without_4f_moments": "none", "dimensions_of_bonding": 3, "is_polar": false, "nearest_neighbours_Å": {"Dy–Se": 2.87, "Sm–Se": 2.91, "Na–Se": 3.0}, "neighbours": {"Na1": "6 Se (4 at 3.00 and 2 at 3.04 Å) [NaSe₆ octahedron, angles 86 to 94°]", "Na2": "6 Se (4 at 3.00 and 2 at 3.03 Å) [NaSe₆ octahedron, angles 86 to 93°]", "Sm": "6 Se at 2.91 Å [SmSe₆ octahedron]", "Dy": "6 Se at 2.87 Å [DySe₆ octahedron]", "Se1": "1 Dy at 2.87 Å, 2 Sm at 2.91 Å and 3 Na (2 at 3.00 and 1 at 3.04 Å)", "Se2": "1 Dy at 2.87 Å, 2 Sm at 2.91 Å and 3 Na (2 at 3.00 and 1 at 3.03 Å)"}, "lowest_mixture_of_other_formulas": [{"formula": "NaSmSe2", "space_group": "R-3m", "share_of_atoms": 0.667, "formation_energy_eV_per_atom": -1.978, "structure_is_from": "the Materials Project"}, {"formula": "NaDySe2", "space_group": "R-3m", "share_of_atoms": 0.333, "formation_energy_eV_per_atom": -1.995, "structure_is_from": "the Materials Project"}], "energy_above_that_mixture_meV_per_atom": 1}, "structure": {"cell": {"a": 7.207, "b": 12.48, "c": 7.279, "beta": 109.28}, "sites": [["Na", "2a", 0, 0, 0], ["Na", "4g", 0, 0.3326, 0], ["Sm", "4h", 0, 0.1665, 0.5], ["Dy", "2d", 0, 0.5, 0.5], ["Se", "4i", 0.2505, 0, 0.7357], ["Se", "8j", 0.2428, 0.3359, 0.736]], "relaxed_in": "r²SCAN+rVV10", "before_relaxation": {"source": "a calculated one from the Alexandria database", "space_group": "C2/m", "cell": {"a": 7.279, "b": 12.609, "c": 7.422, "beta": 109.09}, "sites": [["Na", "2a", 0, 0, 0], ["Na", "4g", 0, 0.3327, 0], ["Sm", "4h", 0, 0.1665, 0.5], ["Dy", "2d", 0, 0.5, 0.5], ["Se", "4i", 0.2492, 0, 0.732], ["Se", "8j", 0.2416, 0.3358, 0.7324]]}}, "notes_on_the_results": {"notes": ["Through its 6 Se, each Na shares edges with 6 Na, 4 Sm and 2 Dy, and corners with 4 Sm and 2 Dy. Through its 6 Se, Sm shares edges with 6 Na, 3 Sm and 3 Dy, and corners with 6 Na. Through its 6 Se, Dy shares edges with 6 Na and 6 Sm, and corners with 6 Na.", "No moments survive from a start with parallel spins.", "The band gap is indirect, from Γ to the zone-boundary point k = (0, 1, 0). The least direct gap lies at a point near k = (0, 0.83, 0). Here k is in the reciprocal axes of the conventional cell."], "on_the_method": {"known_error": "On compounds with a large volume per atom in our tests, it missed measured formation enthalpies by 0.06 eV per atom and volumes by 1.7% on average. Its competing phases and elements may have used any of our builds. Put on one zero, their energies agreed within 0.13 meV per atom in nine of ten, but about one magnetic run in fifty ended in another state."}}, "run_times": {"relaxation_and_ground_state": ["The learned potential PET-OMat, first guess at the structure, which DFT may not use (12 atoms): 11 s on 4 vCPUs (AMD EPYC).", "Our DFT code, r²SCAN+rVV10 single point (12 atoms, 40 k-points, spin-polarised): 43 s on 4 vCPUs (Intel Xeon).", "Our DFT code, r²SCAN+rVV10 single point (12 atoms, 5×5×5 k-mesh): 11 s on 16 vCPUs (Intel Xeon).", "Our DFT code, r²SCAN+rVV10 relaxation (12 atoms, 40 k-points, 5 steps): 13 s on 16 vCPUs (Intel Xeon).", "Our DFT code, r²SCAN+rVV10 single point with band energies, 2 runs (12 atoms, 32 k-points): 12 s (bands at 79 k-points) and 13 s (bands at 62 k-points) on 16 vCPUs (Intel Xeon).", "Our DFT code, r²SCAN+rVV10 single point with band energies (12 atoms, 32 k-points, bands at 27 k-points): 26 s on 4 vCPUs (Intel Xeon).", "Together these used 18 vCPU-minutes."]}}